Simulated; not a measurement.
{"formula": "BaBr2", "space_group": "Pnma", "property": "the band gap in LAK, TASK, mTASK or HLE17, semilocal stand-ins for a hybrid", "method": {"name": "a meta-GGA made for gaps, starting from the crystal as relaxed in r²SCAN+rVV10", "program": "VASP 6.6.1", "settings": {"functional": "mTASK"}, "run_in": "mTASK", "in_general": "Each meta-GGA is self-consistent on the ground state's structure and magnetic order, without spin–orbit coupling. In our tests against measured gaps, mean errors for s–p semiconductors and wide-gap insulators were: TASK +0.1 and −0.5 eV, mTASK +0.4 and +0.5, LAK −0.2 and −2.4, HLE17 −0.3 and −1.7, and r²SCAN −0.6 and −2.5. All were low for oxides with empty d shells, and TASK averaged −0.7 in oxides and fluorides. VASP gives the levels, and our own scripts find the band edges. Any check in GPAW calls Libxc through a wrapper of our own for LAK and HLE17, and makes some of its PAW files afresh."}, "values": {"band_gap_in_mTASK_in_eV": 6.76, "excess_of_the_least_direct_gap_over_the_band_gap_in_mTASK_in_eV": 0}, "structure": {"cell": {"a": 8.232, "b": 4.932, "c": 9.921}, "sites": [["Ba", "4c", 0.2487, 0.25, 0.1199], ["Br", "4c", 0.0292, 0.25, 0.8294], ["Br", "4c", 0.1438, 0.25, 0.4312]], "relaxed_in": "r²SCAN+rVV10", "starting_structure": "a measured one from the Crystallography Open Database"}, "notes_on_the_results": {"notes": ["Band gap in mTASK, by VASP, on the structure that r²SCAN+rVV10 gave: 6.76 eV, direct, at Γ.", "Band gap in r²SCAN+rVV10 itself, by our DFT code in the ground state: 4.66 eV, direct, at Γ."]}, "run_times": {"this_calculation": ["VASP, mTASK ground state and band-edge search (12 atoms, 24 k-points): 3.1 min on 16 vCPUs (Intel Xeon)."]}}